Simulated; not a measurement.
{"formula": "Sc5CuAg4", "space_group": "P4/mmm", "property": "electric field gradients and quadrupole couplings", "method": {"name": "r²SCAN", "program": "dft", "known_error": "In our tests on 74 crystals, 83 quadrupole couplings of various elements lay typically 10% from the measured ones, and within 25% four times in five, though small ones can be far off."}, "notes": ["The gradients are for atoms at rest. Vzz is the tensor's principal value of largest size. A coupling is the size of eQVzz/h, for the isotope's tabulated quadrupole moment Q (Stone, IAEA, INDC(NDS)-0833, 2021). A site's number counts its element's sites in the structure's order."], "caution": "Some of these results are doubtful; see the notes after them.", "structure": {"cell": {"a": 3.368, "c": 17.033}, "sites": [["Sc", "1a", 0, 0, 0], ["Sc", "2g", 0, 0, 0.2043], ["Sc", "2g", 0, 0, 0.4092], ["Cu", "1d", 0.5, 0.5, 0.5], ["Ag", "2h", 0.5, 0.5, 0.1022], ["Ag", "2h", 0.5, 0.5, 0.3061]], "relaxed_in": "r²SCAN", "starting_structure": "a calculated one from the Alexandria database"}, "values": {"sites": {"Sc1": {"Vzz_1e21_V_per_m2": null}, "Sc2": {"Vzz_1e21_V_per_m2": -0.09, "asymmetry": 0.0, "isotope": "45Sc", "quadrupole_coupling_size_MHz": 0.479, "highest_NQR_line_MHz": 0.103}, "Sc3": {"Vzz_1e21_V_per_m2": 0.37, "asymmetry": 0.0, "isotope": "45Sc", "quadrupole_coupling_size_MHz": 1.97, "highest_NQR_line_MHz": 0.422}, "Cu": {"Vzz_1e21_V_per_m2": 0.73, "asymmetry": 0.0, "Vzz_axis": "along c", "isotope": "63Cu", "quadrupole_coupling_size_MHz": 3.86, "highest_NQR_line_MHz": 1.93}, "Ag1": {"Vzz_1e21_V_per_m2": null}, "Ag2": {"Vzz_1e21_V_per_m2": -0.92, "asymmetry": 0.0}}}, "ground_state": {"method": "r²SCAN", "program": "dft", "energy_above_hull_meV_per_atom": 4, "magnetic_order": "none"}, "notes_on_the_results": {"notes": ["In 10²¹ V/m², Vzz comes out as −0.07 (asymmetry 0.00) at Sc1 and −0.03 (asymmetry 0.00) at Ag1. That isn't given as a value, since it changes much with the k-points.", "At Cu, a coarser mesh of k-points changes the gradient by 10%.", "By Löwdin's projections, Cu's d orbitals hold 9.69 electrons, and dxy + dx²−y² − (dxz + dyz)/2 − dz² is −0.01, with z along the axis of Vzz. These counts move charge from anions to cations, so they compare only between sites with like neighbours, and to about 0.03 electron. A positive imbalance makes Vzz more positive, but uneven p orbitals, which aren't counted, often outweigh it.", "At Sc2, Sc3 and Ag2, a coarser mesh of k-points may change the gradient by up to a quarter, or by 0.04 × 10²¹ V/m² where it is small."]}, "run_times": {"this_property": ["r²SCAN single point with electric field gradients (10 atoms, 2,028 k-points): 19 s on 16 vCPUs (AMD EPYC).", "r²SCAN single point with electric field gradients (10 atoms, 968 k-points): 45 s on 4 vCPUs (AMD EPYC).", "r²SCAN single point (10 atoms, 484 k-points): 33 s on 4 vCPUs (AMD EPYC).", "Together these used 10 vCPU-minutes."]}}